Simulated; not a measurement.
{"fragment": "SiH2Cl2", "formula": "SiH2Cl2", "covered_by": "I*, 8 in the cell, or 5.9 a nm²", "face": "Mo₃Si(110)", "about": "Part of a network of reactions for the thermal atomic layer deposition of Mo3Si on itself. The slab was cut from the crystal at rev-vdW-DF2's lattice (a = 4.891 Å), and is 6.7 Å thick, with its lowest 44% of atoms held and Si outermost. In rev-vdW-DF2 it had the lowest surface energy of 15 endings of 5 low-index faces that aren't polar, each in its smallest cell, at chemical potentials midway between those of the film's equilibria with its two neighbouring solids. In rev-vdW-DF2's tests of this slab with Cl, CO and an adatom, a finer k-mesh than the energies' moved an energy of adsorption by up to 0.008 eV (0.5%), a wider cell (where the site was the same) by 0.005 eV (0.3%), and more held layers by 0.05 eV (3.1%), where the percentages are of those energies' mean size.", "method": "Plane-wave PAW DFT in our DFT code. rev-vdW-DF2 made the structures and vibrations, from starts that learned potentials proposed, and r²SCAN+rVV10, optB88-vdW and RPBE are single points on those structures. optB88-vdW is close kin to rev-vdW-DF2, so their agreement shows little. RPBE has no dispersion, so it binds large fragments too weakly, to the slab and to each other. A star marks what is adsorbed. Energies are electronic, with no zero-point energy unless they say so. PET-MAD ran with D3 dispersion. The slab is Mo48Si24, with its lowest 32 atoms held, in a cell of 1.35 nm² by 27.5 Å, with a dipole correction. Its k-mesh is 2×2 shifted for structures and 3×3 shifted for energies, which are extrapolated from a Gaussian smearing of 0.2 eV. Each energy had a search for lower electronic states. rev-vdW-DF2's also tested for a magnet, and the other methods have spin only where it found one. In a bond or a structure the slab's atoms are marked (s) and the layer's (l), and z is from the slab's highest atom under the layer alone. Atoms count as bonded within 1.22 times the sum of their covalent radii plus 0.1 Å, and hollows of different stacking aren't told apart. Wavenumbers are with the slab held still, so by the reduced mass the stretch of a bond to one of its atoms is too low, by up to about half where that atom is much the lighter. The layer is held still too, so the stretch of a heavy atom's bond to one of its light atoms can be several times too low. The layer's copies are spectators, and whatever the equation names is added to them. Every structure has that same count, which stay whole on the slab but are arranged anew, and its energy is taken against the layer alone, as its own search arranged it, which needn't be the lowest way. What is added can squeeze the spectators into the rest of a small cell, which can cost more than on a wide face at this coverage. Only a metal atom that is added, bare or in a complex, may bond to spectators, and not if one of its ligands is their like. Any other bond to one counts as another species, and so as another step. Whether such a layer would form, or last at a process's temperature, isn't tested here.", "the_layer_alone_in_rev-vdW-DF2": {"copies_by_their_bonds": {"I to 1 Mo and 1 Si": 8}}, "known_errors": ["Against 9 binding energies of H, O and small molecules on Ru, Rh and Ir, derived from measurements, the mean absolute error was 0.33 eV (29% of the mean size) in rev-vdW-DF2, 0.49 (43%) in r²SCAN+rVV10, 0.33 (29%) in optB88-vdW and 0.29 (25%) in RPBE. In rev-vdW-DF2, all of them were too strong. RPBE's error is mostly that of NH₃ and two alkanes, which it binds too weakly or not at all. In rev-vdW-DF2, 7 differences between them of over 0.2 eV (0.61 on average) were 25% off, and 100% had the right sign. So rev-vdW-DF2 missed our pass mark (0.2 eV and 25%, with differences under 50% off and 85% right in sign). Trends between faces are barely tested. No measured case had a halogen, a precursor or a large ligand, or was on Mo or a compound.", "That check is of clean faces. Among spectators only two values were checked, water's binding among O on Ru and CO's barrier to burning among O on Rh (with 0.44 of a layer, against the measured 0.5), and the mean absolute error was 0.18 eV (20% of the mean size) in rev-vdW-DF2, 0.33 (37%) in r²SCAN+rVV10, 0.18 (21%) in optB88-vdW and 0.27 (30%) in RPBE. These are too few for a pass.", "A lower arrangement may exist. A fragment that is no step's reactant has seldom had such a start.", "Of 161 random states and tops on covered faces, a search twice as long from another seed found one lower by over 0.1 eV for 29 (18%), by 1.12 eV at most, and only a higher one for 25. It found one for 1 of the 2 that had none.", "In 14 random cases with no spin in the narrower cells, VASP's r²SCAN+rVV10 gave the saddles' heights over their two ends within 0.008 eV of this program's on average (1.0% of their mean size), and 0.04 eV at worst."], "search": "The learned potential PET-MAD relaxed 56 starts, and then 48 changes to the lowest. The starts brought the free molecule down onto the layer or into a hole in it, or took its poses from the clean face, so a lower form may lie behind a barrier. Some were set aside, as two spectators came within bonding distance (1 start); it broke up (1 start); it bonded to a spectator (1 start). Another learned potential relaxed the lowest again. DFT relaxed 5 of the proposed structures.", "reaction": "SiH2Cl2(g) → SiH2Cl2*", "its_energy_eV": {"covered": {"rev-vdW-DF2": -0.26, "r²SCAN+rVV10": -0.29, "optB88-vdW": -0.36, "RPBE": 0.14, "range": "0.50 eV, 190% of their mean size (0.10 eV without RPBE)", "signs": "differ, but only by RPBE's"}, "clean": {"rev-vdW-DF2": -1.57, "r²SCAN+rVV10": -1.67, "optB88-vdW": -1.44, "RPBE": -0.77}}, "rise_from_the_clean_face_eV": {"rev-vdW-DF2": 1.3, "r²SCAN+rVV10": 1.38, "optB88-vdW": 1.08, "RPBE": 0.91, "range": "0.47 eV, 40% of their mean size (0.30 eV without RPBE)", "signs": "agree"}, "in_rev-vdW-DF2": {"bonded": "it lies clear of the slab", "bonded_on_the_clean_face": "Si to 2 Mo and 2 Si; H to 1 Mo (×2)", "bonds_to_the_slab_Å": "none, and the nearest contact is 5.31 Å", "own_bonds_Å": {"Cl1–Si2": 2.06, "Si2–H3": 1.48, "Si2–H4": 1.48, "Si2–Cl5": 2.06}, "bader_charge_e": -0.02, "bader_charges_e": {"Cl1": -0.75, "Si2": 2.75, "H3": -0.64, "H4": -0.63, "Cl5": -0.75}, "work_function_eV": {"the_layer_alone": 4.83, "with_it": 4.66}, "wavenumbers_cm-1": "10 21 26 37 40 66 178 499 552 573 685 836 921 2196 2215", "to_the_nearest_spectators_Å": ["Cl1–I(l) 3.95", "Cl5–I(l) 3.98", "Cl5–I(l) 4.00"], "structure_Å": "Cl1 0.00 0.00 5.36; Si2 1.96 -0.42 5.85; H3 2.37 -1.64 5.13; H4 2.05 -0.55 7.32; Cl5 3.17 1.13 5.26; I(l) 0.86 -2.11 2.13; I(l) 4.95 -0.59 2.14; I(l) 0.94 2.26 2.13"}, "notes": ["SiH2Cl2* is bound differently on the clean face (Si to 2 Mo and 2 Si; H to 1 Mo (×2)), so the two faces' values are of unlike states."], "doubts": ["Some of these results are doubtful; see the notes after them."], "notes_on_the_results": {"doubts": ["In rev-vdW-DF2 1 of 5 starts of SiH2Cl2* didn't stay as they were. The lowest of those became SiHCl2* + H*, 0.98 eV above the given state, which may be short-lived.", "In rev-vdW-DF2 2 of 3 starts of SiH2Cl2* on the clean face didn't stay as they were. The lowest of those became SiHCl2* + H*, 0.31 eV above the given state, which may be short-lived."]}, "run_times": ["a search for a fragment's layers with the learned potential PET-MAD (84 atoms): 1,198 s on 16 vCPUs (AMD EPYC).", "anneals by molecular dynamics, and relaxations with a learned potential, and not DFT (80 atoms): 90 s on one shared H100.", "relaxations with a learned potential, and not DFT, 2 runs (80 to 85 atoms): 1 s each on one shared H100.", "rev-vdW-DF2 relaxation of a slab in our DFT code, 8 runs (80 to 85 atoms): 91 to 369 s each on 16 vCPUs (AMD EPYC, Intel Xeon).", "rev-vdW-DF2 single point on a slab in our DFT code, with a search for lower electronic states, 5 runs (80 to 85 atoms): 63 to 412 s each on 16 vCPUs (AMD EPYC, Intel Xeon).", "a search for a fragment's poses with the learned potential PET-MAD (77 atoms): 263 s on 16 vCPUs (AMD EPYC).", "a search for a fragment's poses among spectators with the learned potential PET-MAD (85 atoms): 788 s on 16 vCPUs (AMD EPYC).", "r²SCAN+rVV10 single point on a slab in our DFT code, with a search for lower electronic states, 3 runs (80 to 85 atoms): 188 to 249 s each on 16 vCPUs (AMD EPYC).", "optB88-vdW single point on a slab in our DFT code, with a search for lower electronic states, 3 runs (80 to 85 atoms): 53 to 220 s each on 16 vCPUs (AMD EPYC, Intel Xeon).", "RPBE single point on a slab in our DFT code, with a search for lower electronic states, 3 runs (80 to 85 atoms): 48 to 166 s each on 16 vCPUs (AMD EPYC, Intel Xeon).", "rev-vdW-DF2 force constants of an adsorbate by finite differences in our DFT code (85 atoms): 541 s on 16 vCPUs (AMD EPYC).", "rev-vdW-DF2 relaxation with a molecule's height held in our DFT code, with the learned potential PET-MAD choosing the steps, 2 runs (85 atoms): 127 to 229 s each on 16 vCPUs (AMD EPYC)."]}